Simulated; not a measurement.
{"formula": "RbSrTaS4", "space_group": "P2_1/m", "property": "orbital make-up of the electronic states", "method": {"name": "r²SCAN+rVV10, with Löwdin's projections of the states", "program": "our DFT code", "known_error": "In our tests on 61 crystals, our DFT code and VASP agreed within 0.05 eV on a centre and 1 point on a share nine times in ten, but another choice of orbitals often changes a share by 10 to 60% of itself, and typically moves a centre by 0.1 eV, or by 0.3 for an early metal's d and 0.7 for a metal's p."}, "notes": ["Our DFT code projects the states on free atoms' orbitals, made orthogonal by Löwdin's method, and our own script averages over energy, so counts and shares are approximate.", "A shell's centre is the mean energy of the middle 80% of its filled states, over all its element's atoms, and its marks are the means around their 10% and 90% points. Its count includes its share of the bonds, so a formally empty shell has one too.", "Energies are from the valence-band top, and states are counted down to −17 eV. A shell may have gaps between its marks, so its centre is a mean and needn't be a level. Weight in a distant band can pull a mark far out, and the centre too.", "The shares of the highest filled and the lowest empty state are means over any states that are degenerate with them. Those within 0.3 eV can differ, since a flatter band nearby can outweigh that state.", "The rest of the states lies in shells that aren't named, such as most elements' outer s, or in no orbital, as between the atoms. Most metals' empty p shells aren't projected on, so their neighbours' counts and shares take in part of that weight.", "The empty d shell of Sr is projected on for the shares, and not for the counts.", "The d shell of Sr is wide enough to take in part of the neighbours' states, so its weight in the filled states can be too high.", "These states are calculated without spin–orbit coupling, which would split Rb 4p and Ta 5d.", "The remaining notes are on the crystal's structure and ground state.", "The gap in r²SCAN+rVV10 is typically 20 to 30% too narrow, by our tests."], "structure": {"cell": {"a": 6.967, "b": 6.883, "c": 8.99, "beta": 107.9}, "sites": [["Rb", "2e", 0.2214, 0.25, 0.4338], ["Sr", "2e", 0.2697, 0.25, 0.9486], ["Ta", "2e", 0.7129, 0.25, 0.8144], ["S", "2e", 0.9048, 0.25, 0.0684], ["S", "2e", 0.9105, 0.25, 0.6554], ["S", "4f", 0.5008, 0.0073, 0.2284]], "relaxed_in": "r²SCAN+rVV10", "starting_structure": "a calculated one from the Alexandria database"}, "values": {"filled_shells": {"Rb 4p": {"electrons_per_atom": 6.0, "centre_eV": -9.71, "lower_mark_eV": -9.8, "upper_mark_eV": -9.6}, "Ta 5d": {"electrons_per_atom": 3.7, "centre_eV": null, "lower_mark_eV": null, "upper_mark_eV": -1.6}, "S 3p": {"electrons_per_atom": 4.8, "centre_eV": -1.59, "lower_mark_eV": -2.8, "upper_mark_eV": -0.4}}, "shares_within_0.3_eV_of_the_valence_band_top_percent": {"S 3p": 95, "Sr 4d": 2, "Ta 5d": 1, "the rest": 2}, "shares_within_0.3_eV_of_the_conduction_band_bottom_percent": {"Ta 5d": 58, "S 3p": 20, "Sr 4d": 10, "the rest": 13}, "shares_of_the_highest_filled_state_percent": {"S 3p": 97, "Sr 4d": 1, "Ta 5d": 1, "the rest": 2}, "shares_of_the_lowest_empty_state_percent": {"Ta 5d": 62, "S 3p": 17, "Sr 4d": 9, "the rest": 13}}, "ground_state": {"method": "r²SCAN+rVV10", "program": "our DFT code", "energy_above_hull_meV_per_atom": 0, "magnetic_order": "none"}, "notes_on_the_results": {"notes": ["Part of Ta 5d lies far down, among the s bands, which pull its lower mark down to −8.6 eV, and can pull its centre too, which comes out at −2.63 eV, so neither is given as a value.", "The highest energy at which Rb 4p holds most of the states is −9.61 eV, and the next band begins 6.25 eV above that."]}, "run_times": {"this_property": ["Our DFT code, r²SCAN+rVV10 single point with density of states, 2 runs (14 atoms, 48 k-points, 504-point k-mesh for the density of states): 53 to 58 s each on 16 vCPUs (Intel Xeon).", "Of these, the runs added for the analysis of the shells (methods run: r²SCAN+rVV10) used 14 vCPU-minutes.", "Of these, the runs added for the analysis of the band edges (methods run: r²SCAN+rVV10) used 15 vCPU-minutes.", "A calculation may also rest on runs that weren't added for it."]}}